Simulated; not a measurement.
{"formula": "La2NI3", "space_group": "C2/m", "property": "lattice thermal conductivity", "of": {"temperature_K": 600}, "method": {"name": "the phonons' Boltzmann equation with three-phonon, four-phonon and isotope scattering, and wave-like tunnelling between branches, on forces from r²SCAN+rVV10", "program": "The DFT code, phono3py 4.13 and FourPhonon 1.3, with our own scripts for the force constants", "known_error": "In our test of r²SCAN+rVV10 near 300 K on 14 crystals of layers or chains, and none of molecules, it was typically a factor of 1.4 from the measured value, and mostly too high."}, "notes": ["The crystal is taken as perfectly ordered, and any mixing of its elements on one kind of site, as in a solid solution, would usually lower the conductivity, and greatly if their masses differ widely.", "The conductivity is a mean over directions, for the perfect lattice as it is at 0 K, whether or not that survives to this temperature.", "The force constants were fitted to the forces in 118 randomly displaced supercells, with Born charges found by perturbation theory with r²SCAN.", "The strongest bonds set the cubic forces' share, which says little of a loosely held atom.", "The carriers' medians are weighted by the heat that each mode carries, and that of the free path needn't be the product of the other two. These medians follow whichever modes still carry the heat, so more scattering can raise them.", "Branches are counted from the lowest at each wavevector.", "The phonons' mesh has 714 wavevectors, and a listed mode's share of the heat is that of all its equivalent wavevectors together. The modes nearest Γ also stand for the longer waves that the mesh misses, so their shares, and those of the lowest frequencies, depend on the mesh.", "Tunnelling between branches is in the conductivity, and is left out of the shares of the heat and of the medians.", "An element's sites are numbered in the order in which the structure lists them.", "Wavevectors q are in the reciprocal axes of the conventional cell.", "The values leave out spin–orbit coupling.", "The remaining notes are on the crystal's structure and ground state.", "The gap of a halide in r²SCAN+rVV10 is typically 25 to 35% too narrow, by our tests.", "With spin–orbit coupling a gap in r²SCAN+rVV10 is usually too narrow, so it needn't be nearer the real one than the gap without."], "caution": "Some of these results are doubtful; see the notes after them.", "values": {"conductivity_W_per_m_K": 0.84, "conductivity_by_axis_W_per_m_K": {"a": null, "b": 1.4, "c": null}, "principal_conductivities_W_per_m_K": [null, null, 1.4], "isotopically_pure_conductivity_W_per_m_K": 0.84, "conductivity_in_100_nm_grains_W_per_m_K": 0.75, "frequency_below_which_heat_is_carried_in_100_nm_grains_cm-1": {"50%": 39, "90%": 142}, "percent_of_heat_by_the_lowest_three_branches_in_100_nm_grains": 64, "lattice_thermal_diffusivity_mm2_per_s": 0.69, "isochoric_heat_capacity_MJ_per_m3_K": 1.21, "heat_carriers": {"median_free_path_nm": 8.1, "median_speed_km_per_s": 1.5, "median_lifetime_ps": 5.1, "percent_of_heat_capacity_that_carries_half_the_heat": 2.7}, "frequency_below_which_heat_is_carried_cm-1": {"50%": 34, "90%": 117}, "percent_of_heat_by_frequency_cm-1": {"0 to 50": 69, "50 to 100": 20, "100 to 150": 3, "150 to 200": 1, "200 to 250": 1, "250 to 300": 2, "over 300": 4}, "percent_of_heat_by_branch": {"1": 22, "2": 26, "3": 20, "4": 4, "5": 4, "6": 3, "7 to 36": 21}, "modes_that_carry_the_most_heat": [{"branch": 3, "at": "q = (0, 0, 1/7)", "equivalent_wavevectors": 2, "frequency_cm-1": 16, "speed_km_per_s": 3.5, "lifetime_ps": 21, "percent_of_heat": 1.7}, {"branch": 2, "at": "q = (0, 1/17, 0)", "equivalent_wavevectors": 2, "frequency_cm-1": 8, "speed_km_per_s": 1.7, "lifetime_ps": 66, "percent_of_heat": 1.4}, {"branch": 2, "at": "q = (0, 1/17, 1/7)", "equivalent_wavevectors": 4, "frequency_cm-1": 14, "speed_km_per_s": 2.0, "lifetime_ps": 26, "percent_of_heat": 1.4}, {"branch": 3, "at": "q = (1/3, 1/17, −1/7)", "equivalent_wavevectors": 4, "frequency_cm-1": 20, "speed_km_per_s": 2.8, "lifetime_ps": 9.9, "percent_of_heat": 1.2}, {"branch": 2, "at": "q = (1/3, 0, −1/7)", "equivalent_wavevectors": 2, "frequency_cm-1": 9, "speed_km_per_s": 1.5, "lifetime_ps": 46, "percent_of_heat": 1.1}, {"branch": 3, "at": "q = (1/3, 0, −1/7)", "equivalent_wavevectors": 2, "frequency_cm-1": 12, "speed_km_per_s": 2.0, "lifetime_ps": 25, "percent_of_heat": 1.0}, {"branch": 3, "at": "q = (0, 1/17, 0)", "equivalent_wavevectors": 2, "frequency_cm-1": 16, "speed_km_per_s": 3.3, "lifetime_ps": 13, "percent_of_heat": 1.0}, {"branch": 2, "at": "q = (1/3, 1/17, 0)", "equivalent_wavevectors": 4, "frequency_cm-1": 16, "speed_km_per_s": 1.9, "lifetime_ps": 19, "percent_of_heat": 1.0}], "heat_capacity_weighted_anharmonic_linewidth_percent_of_frequency": 7.3, "cubic_forces_at_classical_thermal_displacements_percent_of_harmonic": 23, "four_phonon_percent_of_heat_carrying_phonons_scattering": 11, "tunnelling_percent_of_conductivity": 19}, "structure": {"cell": {"a": 18.654, "b": 4.188, "c": 12.061, "beta": 120.65}, "sites": [["La", "4i", 0.0777, 0, 0.4548], ["La", "4i", 0.37, 0, 0.2221], ["N", "4i", 0.069, 0, 0.646], ["I", "4i", 0.1609, 0, 0.014], ["I", "4i", 0.2708, 0, 0.379], ["I", "4i", 0.4518, 0, 0.7718]], "relaxed_in": "r²SCAN+rVV10", "starting_structure": "a calculated one from the Open Quantum Materials Database"}, "ground_state": {"method": "r²SCAN+rVV10", "program": "dft", "energy_above_hull_meV_per_atom": 55, "magnetic_order": "none"}, "notes_on_the_results": {"notes": ["The direction of the lowest principal value lies 22° from a.", "The lowest value by direction isn't settled, since much of it is tunnelling between modes, which this method overestimates across weakly bound layers or chains. So only the highest counts as a value.", "The conductivity would be 12% higher without four-phonon scattering, and 2% lower in the relaxation-time approximation.", "Our own correction for the longest sound waves, which phono3py's mesh samples poorly, gives 7% of the conductivity.", "The grains' walls are taken to scatter every phonon. The conductivity in grains includes 0.16 W/(m K) of tunnelling, which was calculated again with the walls' scattering added to the modes' widths.", "Tunnelling isn't calculated again for the mean values without four-phonon scattering and with one isotope of each element, but is held at 0.16 W/(m K).", "By the fitted force constants, the lowest optical mode at Γ is 44 cm⁻¹, moving the atoms mostly along b, with 73% of its kinetic energy on I (44% on I1 and 22% on I2) and 26% on La (17% on La2); and the lowest mode of the waves that double the cell, at q = (0, 0, 1/2), is 11 cm⁻¹, moving the atoms mostly along b, with 58% of its kinetic energy on I (27% on I2 and 21% on I3) and 40% on La (26% on La1 and 14% on La2). Under 40 cm⁻¹ the fit can be off by tens of cm⁻¹, and can hide a weak instability. A mode can be low because its atoms are heavy, so these shares needn't show which atom is held most loosely.", "At 600 K its phonons are strongly damped. Heat then also shifts their frequencies, which is left out, and can change the value by a third or more.", "A separate calculation of its harmonic spectrum, by frozen waves, found no imaginary mode at its own wavevectors.", "The remaining notes are on the crystal's structure and ground state.", "The crystal lies 55 meV per atom above another structure of this formula, one built by analogy with a form of Gd₂NBr₃, in space group P-1."]}, "run_times": {"this_property": ["Drawing of randomly displaced supercells: 1 s on 4 vCPUs (AMD EPYC).", "r²SCAN+rVV10 single point, 122 runs: from 7 s (36 atoms, 2×2×2 k-mesh) to 95 s (60 atoms, 2×2×2 k-mesh) on 16 vCPUs, summing to 59 min.", "r²SCAN DFPT permittivity and Born charges with their ground state (12 atoms, 40 k-points, further k-points of its own for the field's response): 62 s on 16 vCPUs (Intel Xeon).", "phono3py and FourPhonon, phonon Boltzmann transport with three-phonon scattering and randomly sampled four-phonon processes, after a fit of force constants to given forces (12 atoms, 714 three-phonon q-points): 5.2 min on 16 vCPUs (AMD EPYC).", "Together these used 17 vCPU-hours."]}}